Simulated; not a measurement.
{"formula": "Mg2CdZn2Te5", "space_group": "I-4m2", "property": "point defect", "of": {"defect": "In on Cd's site"}, "method": {"name": "HSE06 supercell at one k-point, with the atoms held where r²SCAN+rVV10 left them after a search in PBEsol, and corrected for its size", "program": "VASP 6.6.1, with our DFT code for the band gap and the permittivities, and pydefect 0.10.1 for the correction", "known_error": "Twenty donors' levels were 0.13 eV from measured ones on average, but the eight deeper than 0.1 eV were 0.3 off and the worst 1.2."}, "notes": ["Charges from +1 to −1 were calculated, in a supercell of 50 atoms whose images lie 9.9 Å apart. There, at one mean-value k-point, away from Γ, VASP relaxed nine defect structures with PBEsol, and then, with r²SCAN+rVV10, the best at each charge that the defect held. A relaxation stops, often at its first step in the second functional, once it is predicted to gain under 4 meV more in the first or 8 meV in the second, and that gain is counted. One that runs out of steps may have up to 50 meV left. The size correction (after Kumagai and Oba) uses a static permittivity of 8.8 to 9.2 by axis.", "Only the nearest neighbours are listed, so longer bonds may be left out.", "The remaining notes are on the crystal's structure and ground state.", "The gap in r²SCAN+rVV10 is typically 20 to 30% too narrow, by our tests.", "With spin–orbit coupling a gap in r²SCAN+rVV10 is usually too narrow, so it needn't be nearer the real one than the gap without."], "caution": "Some of these results are doubtful; see the notes after them.", "structure": {"cell": {"a": 4.446, "c": 31.845}, "sites": [["Mg", "4e", 0, 0, 0.1979], ["Cd", "2a", 0, 0, 0], ["Zn", "4e", 0, 0, 0.4005], ["Te", "2c", 0, 0.5, 0.25], ["Te", "4f", 0, 0.5, 0.0538], ["Te", "4f", 0, 0.5, 0.6456]], "relaxed_in": "r²SCAN+rVV10", "starting_structure": "a calculated one, made by putting other elements into a structure from the Materials Project or the Crystallography Open Database and relaxing it with the learned potential PET-OMat"}, "values": {"host_band_gap_eV": 2.33, "stable_charges": null, "transition_levels": [{"charges": "+1/-1", "above_valence_band_eV": null, "below_conduction_band_eV": null}]}, "ground_state": {"method": "r²SCAN+rVV10", "program": "our DFT code", "energy_above_hull_meV_per_atom": 15, "magnetic_order": "none"}, "notes_on_the_results": {"notes": ["VASP then ran HSE06 on four of the defect's structures and on the perfect cell, with the atoms held. Those are the states that were stable in r²SCAN or might become so, and the hybrid hasn't tested any other charge. The valence-band top is the perfect cell's highest level, moved by r²SCAN's step from its k-point to the true top, and the gap of 2.3 eV is HSE06's by our DFT code. These values leave out spin–orbit coupling, which narrows the ground state's gap by 0.26 eV.", "As the Fermi level rises through the gap, the defect's charge seems to go from +1 to −1. (+1/−1) isn't settled: at a charge of 0, the study in r²SCAN, with self-interaction taken out, traps its electron, and the hybrid binds it less than that study does, and by under 0.6 eV if at all, on a structure from that study. Whatever that state's energy, the charges +1 and −1 cross 2.05 eV above the valence-band top and 0.27 eV below the conduction-band bottom, so the donor level is at least that deep. The charge of −1 may not be stable at all, since the state at a charge of 0 may lie lower.", "Counting from the valence-band top, the study from r²SCAN+rVV10's energies, in the same gap, has (+1/0) at 1.96 eV; (0/−1) unsettled at 2.01 eV. That study's energy at a charge of 0 isn't plain r²SCAN's, whose self-interaction tends to spread a carrier. The trapped electron's energy is taken from its orbital, as calculated in the same structure without that carrier. Not all of that study's levels are settled.", "At a charge of +1, it has 4 Te at 2.79 Å, where Cd had 4 Te at 2.81 Å. At a charge of −1, it has 3 Te at 2.97 to 3.02 Å, 1 Cd at 3.17 Å and 2 Zn at 3.18 Å, where Cd had 4 Te at 2.81 Å, and lies 1.8 Å off the site.", "With self-interaction taken out, the study in r²SCAN traps an electron 0.37 eV from the conduction-band bottom, at a charge of 0. Methods can differ by half an eV or more on such a carrier, even on one structure.", "These further numbers aren't settled. A state at a charge of 0 isn't counted, since a carrier is bound less than in r²SCAN with its self-interaction taken out. If it is counted, then by HSE06's own states, at +1, 0 and −1, the metastable (+1/0) lies 0.16 eV below the conduction-band bottom."]}, "run_times": {"this_property": ["Our DFT code, r²SCAN single point, 2 runs (10 atoms): 8 s (25 k-points) and 16 s (144 k-points) on 4 vCPUs (AMD EPYC).", "Our DFT code, r²SCAN single point with band energies, 5 runs (10 atoms): from 8 s (25 k-points, bands at 6 k-points) to 22 s (25 k-points, bands at 49 k-points) on 4 vCPUs (AMD EPYC), summing to 61 s.", "Our DFT code, HSE06 single point with band energies (10 atoms, 25 k-points, bands at 1 k-point): 42 s on 16 vCPUs (AMD EPYC).", "Our DFT code, r²SCAN DFPT Γ-point phonons, permittivity and Born charges with their ground state (10 atoms, 49 k-points, 200-point k-mesh for the density and further k-points of its own for the field's response): 72 s on 16 vCPUs (AMD EPYC).", "pydefect, finite-size charge corrections, 15 runs: 2 to 3 s each on 4 vCPUs (AMD EPYC), summing to 36 s.", "Its runs, timed or not, include those on the perfect crystal, and the semilocal search for the defect's structures."]}}